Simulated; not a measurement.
{"formula": "Li2Pt2Zn3Al", "space_group": "P-4m2", "property": "optical response and colour of a metal", "method": {"name": "r²SCAN", "program": "dft", "known_error": "In our tests on 21 metals, its reflectance near 633 nm missed the measured one by 4 percentage points in the median, but by 19 to 28 in copper, TiN and AuAl₂, and in an earlier test by 38 in VN."}, "notes": ["The spectrum is that of independent particles, without local fields or spin–orbit coupling. The free electrons' damping isn't calculated, but taken as 0.1 eV. The transitions between bands are smeared by 0.1 eV, and their lifetimes, which would smooth peaks and dips, are left out.", "A reflectance is a flat surface's at normal incidence, and the colour is that of its mirror reflection in daylight. They and ε are means over polarisations. The film is free-standing and has that mean ε, and the sunlight is AM1.5G. The sphere is far smaller than the wavelength, and a value for a range is a mean over photon energy. The dip is the lowest clear local minimum from 390 to 750 nm, and its place is only rough.", "The lowest plasmon is taken as the first energy at which ε₁ rises through zero with an ε₂ under 2, or under 5 if that zero is sharp. The strongest peak of energy loss can lie far higher. Over 8 eV ε₁ often grazes zero, so the plasmon can be many eV wide, and another zero could have counted. Its energy hasn't been tested against measurement."], "structure": {"cell": {"a": 4.26, "c": 6.073}, "sites": [["Li", "2g", 0, 0.5, 0.2393], ["Pt", "2g", 0, 0.5, 0.7413], ["Zn", "1a", 0, 0, 0], ["Zn", "1b", 0.5, 0.5, 0], ["Zn", "1c", 0.5, 0.5, 0.5], ["Al", "1d", 0, 0, 0.5]], "relaxed_in": "r²SCAN", "starting_structure": "a calculated one from the Open Quantum Materials Database"}, "values": {"unscreened_plasma_energy_of_free_electrons_eV": 7.58, "least_unscreened_plasma_energy_over_polarisations_eV": 7.52, "polarisation_of_plasmon_and_onset": "none, as they are those of the mean ε", "lowest_plasmon_eV": 14.64, "interband_onset_eV": null, "reflectance_percent": {"450 nm": 56, "550 nm": 84, "633 nm": 87, "650 nm": 87}, "permittivity_at_633_nm": {"ε1": -17, "ε2": 5.4}, "dip_in_reflectance": {"wavelength_nm": 390, "reflectance_percent": 32}, "interband_ε2": {"0.5 eV": 73, "0.75 eV": 36, "1 eV": 21, "1.25 eV": 15, "1.5 eV": 10, "2 eV": 4.4, "3 eV": 4.0, "5 eV": 6.0}, "plasmonic_quality_−ε1/ε2_at_633_nm": 3.1, "colour_CIELAB": {"L*": 93, "a*": -5, "b*": 21, "C*": 22}, "sunlight_absorbed_by_an_opaque_piece_percent": 19, "daylight_through_a_10_nm_film_percent": 50, "width_of_hyperbolic_range_eV": 0.0, "absorption_of_a_small_sphere_in_water_um2_per_um3": {"400 to 700 nm": 37, "700 to 1350 nm": 1.6}, "mean_interband_ε2_from_800_to_2500_nm": 27}, "ground_state": {"method": "r²SCAN", "program": "dft", "energy_above_hull_meV_per_atom": 0, "magnetic_order": "none"}, "notes_on_the_results": {"notes": ["The free electrons' plasma energy is 7.58 eV (7.6 across c and 7.5 along c). The mean ε₁ first rises through zero at 3.19 eV, but with an ε₂ of 5.3 that is too damped to count as a plasmon. The lowest zero that is sharp, or has little loss, is the plasmon at 14.64 eV. By axis, the lowest plasmons are: none under 8 eV (a zero at 3.19 eV is too damped) across c and 6.99 eV (a zero at 3.18 eV is too damped) along c.", "Up to 8 eV, the mean ε₂ of the transitions between bands has a local peak of 9.1 at 4.4 eV. It is already over 1 at 0.3 eV, the lowest energy that is looked at, so no onset is given. A clear window, in which it stays under 1 just above the plasmon, is looked for only where the plasmon lies under 5 eV.", "Between 0.5 and 5 eV, a small sphere of it in water absorbs with its most prominent peak at 2.77 eV, where its cross-section for each volume is 83 μm² per μm³ and ε is −3.5 + 3.5i. The sphere's plasmon needs ε₁ near −3.5 and a small ε₂."]}, "run_times": {"this_property": ["r²SCAN single point with independent-particle optics (8 atoms, 490 k-points, 245-point k-mesh for the optics, 88 bands, k·p interpolation between the k-points): 83 s on 4 vCPUs (Intel Xeon)."]}}